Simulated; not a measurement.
{"formula": "NaCl2F8", "space_group": "C2/c", "property": "electric field gradients and quadrupole couplings", "method": {"name": "r²SCAN", "program": "dft", "known_error": "In our tests on 74 crystals, none a known magnet or with a U, 83 quadrupole couplings lay typically 10% from the measured ones, but small ones can be far off, and in four salts with nearly degenerate d orbitals Fe's Mössbauer splittings were mostly 1.6 to 3 times too large."}, "notes": ["The gradients are for atoms at rest. Vzz is the tensor's principal value of largest size. A coupling is the size of eQVzz/h, for the isotope's tabulated quadrupole moment Q (Stone, IAEA, INDC(NDS)-0833, 2021). A site's number counts its element's sites in the structure's order.", "The gradients are those of the magnetic state, whose order, uneven filling of the orbitals or slight distortion can give a site a gradient or an asymmetry that the structure's symmetry forbids. Where it makes a site's atoms differ, the largest is given. An NQR line leaves out the hyperfine field of that order, which would split it.", "The remaining notes are on the crystal's structure and ground state.", "r²SCAN can choose the wrong magnetic order, or give one to a crystal that really has none."], "caution": "The crystal's structure or ground state is in some doubt; see the notes after the results.", "structure": {"cell": {"a": 6.578, "b": 10.491, "c": 9.919, "beta": 98.52}, "sites": [["Na", "4e", 0, 0.0353, 0.25], ["Cl", "8f", 0.0565, 0.2593, 0.5616], ["F", "8f", 0.0331, 0.3707, 0.0563], ["F", "8f", 0.0569, 0.1374, 0.0498], ["F", "8f", 0.1711, 0.1382, 0.6792], ["F", "8f", 0.1818, 0.3787, 0.6688]], "relaxed_in": "r²SCAN", "starting_structure": "a calculated one from the Alexandria database"}, "values": {"sites": {"Na": {"Vzz_1e21_V_per_m2": 0.36, "asymmetry": 0.04, "isotope": "23Na", "quadrupole_coupling_size_MHz": 0.901, "highest_NQR_line_MHz": 0.451}, "Cl": {"Vzz_1e21_V_per_m2": -57.2, "asymmetry": 0.04, "Vzz_axis": "at 88° to its shortest bond (to F)", "isotope": "35Cl", "quadrupole_coupling_size_MHz": 113, "highest_NQR_line_MHz": 56.5}, "F1": {"Vzz_1e21_V_per_m2": 26.4, "asymmetry": 0.11}, "F2": {"Vzz_1e21_V_per_m2": 23.0, "asymmetry": 0.15}, "F3": {"Vzz_1e21_V_per_m2": 20.0, "asymmetry": 0.14}, "F4": {"Vzz_1e21_V_per_m2": 23.9, "asymmetry": 0.13}}}, "ground_state": {"method": "r²SCAN", "program": "dft", "energy_above_hull_meV_per_atom": 71, "magnetic_order": "ferromagnetic", "kind_of_order_is_decided_in_this_method": false}, "notes_on_the_results": {"notes": ["Among the atoms of Cl, Vzz lies along 2 different directions.", "By Löwdin's projections, Cl's p orbital along the axis of Vzz holds 1.76 electrons, and the two across it 0.91 each on average. These counts move charge from anions to cations, so they compare only between sites with like neighbours, and to about 0.03 electron. In our tests such counts followed large changes of a gradient, but not always those of about 10%.", "The remaining notes are on the crystal's structure and ground state.", "The magnetic order is undecided, since a rougher run with opposed spins, which are slight within the atomic spheres, ended near or below parallel spins and wasn't followed up.", "Where a spin is spread over several atoms, as here, the gap in r²SCAN was typically about half of HSE06's in our tests."]}, "run_times": {"this_property": ["r²SCAN single point with electric field gradients (22 atoms, 147 k-points, spin-polarised): 36 s on 16 vCPUs (Intel Xeon).", "r²SCAN single point (22 atoms, 147 k-points, spin-polarised): 45 s on 16 vCPUs (Intel Xeon).", "Together these used 22 vCPU-minutes."]}}